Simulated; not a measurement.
{"formula": "C14H14N4O4", "space_group": "P-1", "property": "electric field gradients and quadrupole couplings", "method": {"name": "r²SCAN+rVV10", "program": "dft", "known_error": "In our tests on 74 crystals, 83 quadrupole couplings of various elements lay typically 10% from the measured ones, and within 25% four times in five, though small ones can be far off."}, "notes": ["The gradients are for atoms at rest. Vzz is the tensor's principal value of largest size. A coupling is the size of eQVzz/h, for the isotope's tabulated quadrupole moment Q (Stone, IAEA, INDC(NDS)-0833, 2021). A site's number counts its element's sites in the structure's order.", "Our tests had no ²H, and no ¹⁴N in a molecule. Where water or a CH₃, NH₃ or NH₄ group turns, a measured coupling is an average, and can be far smaller."], "caution": "The crystal's structure or ground state is in some doubt; see the notes after the results.", "structure": {"cell": {"a": 4.62, "b": 8.541, "c": 8.823, "alpha": 107.24, "beta": 96.14, "gamma": 98.44}, "sites": [["C", "2i", 0.0413, 0.2437, 0.0329], ["C", "2i", 0.0421, 0.5187, 0.6997], ["C", "2i", 0.0647, 0.0906, 0.5148], ["C", "2i", 0.1646, 0.7889, 0.8719], ["C", "2i", 0.1721, 0.5254, 0.2147], ["C", "2i", 0.2147, 0.4029, 0.0782], ["C", "2i", 0.2881, 0.1155, 0.4079], ["H", "2i", 0.0632, 0.1496, 0.9236], ["H", "2i", 0.1105, 0.8411, 0.5051], ["H", "2i", 0.0917, 0.4288, 0.5948], ["H", "2i", 0.1723, 0.1514, 0.6397], ["H", "2i", 0.3047, 0.9107, 0.8998], ["H", "2i", 0.2972, 0.6515, 0.2501], ["H", "2i", 0.4446, 0.7104, 0.637], ["O", "2i", 0.3551, 0.0027, 0.3035], ["O", "2i", 0.4041, 0.275, 0.4394], ["N", "2i", 0.2047, 0.6725, 0.7407], ["N", "2i", 0.4175, 0.4294, 0.9749]], "relaxed_in": "r²SCAN+rVV10", "starting_structure": "a measured one from the Crystallography Open Database"}, "values": {"sites": {"C1": {"Vzz_1e21_V_per_m2": 3.31, "asymmetry": 0.08}, "C2": {"Vzz_1e21_V_per_m2": 3.2, "asymmetry": 0.76}, "C3": {"Vzz_1e21_V_per_m2": 0.67, "asymmetry": 0.64}, "C4": {"Vzz_1e21_V_per_m2": 3.08, "asymmetry": 0.69}, "C5": {"Vzz_1e21_V_per_m2": 3.29, "asymmetry": 0.18}, "C6": {"Vzz_1e21_V_per_m2": -2.88, "asymmetry": 0.8}, "C7": {"Vzz_1e21_V_per_m2": 3.95, "asymmetry": 0.79}, "H1": {"Vzz_1e21_V_per_m2": 2.86, "asymmetry": 0.05, "isotope": "2H", "quadrupole_coupling_size_MHz": 0.197, "highest_NQR_line_MHz": 0.151}, "H2": {"Vzz_1e21_V_per_m2": 2.75, "asymmetry": 0.04, "isotope": "2H", "quadrupole_coupling_size_MHz": 0.19, "highest_NQR_line_MHz": 0.145}, "H3": {"Vzz_1e21_V_per_m2": 2.74, "asymmetry": 0.08, "isotope": "2H", "quadrupole_coupling_size_MHz": 0.189, "highest_NQR_line_MHz": 0.146}, "H4": {"Vzz_1e21_V_per_m2": 2.71, "asymmetry": 0.05, "isotope": "2H", "quadrupole_coupling_size_MHz": 0.187, "highest_NQR_line_MHz": 0.143}, "H5": {"Vzz_1e21_V_per_m2": 2.79, "asymmetry": 0.05, "isotope": "2H", "quadrupole_coupling_size_MHz": 0.193, "highest_NQR_line_MHz": 0.147}, "H6": {"Vzz_1e21_V_per_m2": 2.82, "asymmetry": 0.04, "isotope": "2H", "quadrupole_coupling_size_MHz": 0.195, "highest_NQR_line_MHz": 0.148}, "H7": {"Vzz_1e21_V_per_m2": 1.58, "asymmetry": 0.19, "isotope": "2H", "quadrupole_coupling_size_MHz": 0.109, "highest_NQR_line_MHz": 0.087}, "O1": {"Vzz_1e21_V_per_m2": -14.8, "asymmetry": 0.05, "isotope": "17O", "quadrupole_coupling_size_MHz": 9.18, "highest_NQR_line_MHz": 2.75}, "O2": {"Vzz_1e21_V_per_m2": 11.9, "asymmetry": 0.11, "isotope": "17O", "quadrupole_coupling_size_MHz": 7.4, "highest_NQR_line_MHz": 2.21}, "N1": {"Vzz_1e21_V_per_m2": -8.15, "asymmetry": 0.25, "Vzz_axis": "at 59° to its shortest bond (to C)", "isotope": "14N", "quadrupole_coupling_size_MHz": 4.03, "highest_NQR_line_MHz": 3.27}, "N2": {"Vzz_1e21_V_per_m2": -11.0, "asymmetry": 0.42, "Vzz_axis": "at 58° to its shortest bond (to N)", "isotope": "14N", "quadrupole_coupling_size_MHz": 5.44, "highest_NQR_line_MHz": 4.65}}}, "ground_state": {"method": "r²SCAN+rVV10", "program": "dft", "energy_above_hull_meV_per_atom": 243, "magnetic_order": "none"}, "notes_on_the_results": {"notes": ["By Löwdin's projections, N1's p orbital along the axis of Vzz holds 1.54 electrons, and the two across it 1.17 each on average; N2's p orbital along the axis of Vzz holds 1.55 electrons, and the two across it 1.05 each on average. These counts move charge from anions to cations, so they compare only between sites with like neighbours, and to about 0.03 electron. In our tests such counts followed large changes of a gradient, but not always those of about 10%.", "The remaining notes are on the crystal's structure and ground state.", "Its volume ends 9% smaller than in the measured structure from which it began. The calculation leaves out thermal and zero-point expansion.", "In our tests on crystals of molecules, so narrow a gap in r²SCAN+rVV10 was typically 25 to 40% narrower than HSE06's, which may itself be too narrow."]}, "run_times": {"this_property": ["r²SCAN+rVV10 single point with electric field gradients (36 atoms, 128 k-points): 16 s on 16 vCPUs (AMD EPYC).", "r²SCAN+rVV10 single point (36 atoms, 128 k-points): 16 s on 16 vCPUs (AMD EPYC).", "Together these used 8.5 vCPU-minutes."]}}